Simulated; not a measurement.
{"title": "A matched pair for the selective deposition of In₂O₃: InMe₃, with aniline as the inhibitor, on Mo(110) and on SiO₂", "precursor": "InMe₃ [trimethylindium]", "inhibitor": "aniline", "co-reactant": "H₂O [water]", "series": ["Selective deposition: each precursor, after aniline, on two surfaces. The first is bare Mo(110), and the second is amorphous SiO₂ with 4.1 OH per nm²"], "method": "Plane-wave PAW DFT, on periodic slabs. Learned potentials quenched any glass and proposed the poses and paths, and r²SCAN+rVV10 refined the lowest, so it gives the structures, bond lengths and charges. The other functionals' energies are single points on those structures, with hybrids only where the slab has a gap. A lower pose or path may exist, and only a few sorts of first reaction were searched. On a layer those were up to three sorts at what is left of the surface, and one attack on the inhibitor.", "known_errors": "Such calculations failed our test of whether they predict a measured selectivity. A kinetic rule, which we fixed beforehand, turned their energies into a call of growth on one surface, on the other, or with no selectivity. It was right for 22 of 50 published cases (44%), where always saying “no selectivity” is right for 25. Of the 25 selective cases it got 6 and had 3 backwards, and it called 9 of the other 25 selective. Where all the functionals agreed it was right for 19 of 38. On 24 further cases it got 11, as does that same guess. This tests the slabs, the energies and that rule together, and says nothing of any one energy's accuracy. The simpler comparisons of rates that are given here weren't tested themselves, and neither they nor the methods' agreement should be read as a forecast of whether or where a film grows. Each surface is one small, ideal patch, which is taken to stay as it is. A rate is that of the most reactive site that was found, however scarce, so a face with few such sites can seem as reactive as one with many. Steps, grain boundaries, dirt, later reactions, the precursor's decomposition in the gas and the growth of nuclei are left out, so a ratio of first steps' rates isn't a film's selectivity. This method's transition states missed our check against measurements: r²SCAN+rVV10 put 18 of 19, mostly of small molecules on silicon and metals, lower against the gas than experiments do, and was off by 0.38 eV on average (76% of their mean size, or 3.7 decades in a rate at 250 °C), and rev-vdW-DF2 by 0.30 eV (59%). A second check judged r²SCAN+rVV10's mean errors by pass marks that we fixed beforehand. Its measurements are mostly of small molecules, and its desorptions mostly of weakly bound ones, near 200 K. The 55 free-energy barriers to desorption from metals were 22% off, mostly too high, which passes, but is no better than guessing one value for all (rev-vdW-DF2 was 30% off, mostly too low, and misses). Without Au and Ag r²SCAN+rVV10's error is 32%, which would miss. The 31 on bare oxides and graphite were 18% off, which passes (rev-vdW-DF2 was 29% off, and misses). The 20 prefactors of desorption were 1.5 decades off, mostly too high, which only just passes, but is no better than guessing one value for all. The 16 free-energy barriers to a first reaction on metals were 26% off, mostly too low, which misses (rev-vdW-DF2 was 26% off, mostly too low, and misses). The 14 free-energy barriers to a layer's decomposition on metals were 51% off, mostly too high, which misses, and is no better than guessing one value for all (rev-vdW-DF2 was 50% off, and misses). The worst was four times too high, in a perfect layer that left its fragments no free site, and 3 more layers gave no value. The 10 chances that a precursor reacts at a collision were 4.2 decades off, too high in 8, which misses, and is no better than guessing one value for all (rev-vdW-DF2 was 4.0 decades off, too high in 8, and misses). About half of those references are our estimates from the dose that saturates a face, whereas the calculation is for its best site. The 12 chances that H₂ or CH₄ reacts at a collision with a metal were 1.6 decades off, too high in 12, which passes (rev-vdW-DF2 was 1.0 decades off, too high in 10, and passes). The 43 full layers' densities were 27% off, which misses. On metals the outcome was right for 42 of 43 molecules that react on heating, and 18 of 27 that leave whole, which misses. Another 5 of its slowest cases hadn't ended. No rate was checked for a precursor of Mo, Ru or Hf, on a native oxide, or for any precursor on a layer. The SiO₂ slab isn't in its lowest form. The values here count from the slab as it was prepared, unless they say otherwise.", "definitions": "Energies are electronic ones, in eV, with no zero-point term. A binding energy, a top and a reaction energy count from the surface and the molecule apart, and are negative where they lie lower. A reaction's top is its highest saddle, or what stands in for one, and its products may lie higher still. Its barrier is that top above the whole molecule's bound state, as it's given. No barrier was searched between that state and the gas or a path's start, so the desorption barrier is taken as the binding's size. A reaction's values are those of the site where its path was followed, and its product may lie lower at another. A table of the fastest reaction's rates takes each method's own fastest at each temperature. But on a layer each reaction's way in from the gas was followed too, and gives the top where it's the harder step. A layer's loss counts from the intact layer, with any co-reactant apart. It's that of one of the better-held molecules, so a weaker one may go sooner, and the last ones later. A method that has no value for it is given r²SCAN+rVV10's in the fates. Those and the uptakes are a freshly dosed layer's, before any co-reactant. A star marks what is bound to the surface, and ·H a molecule or ligand that has taken up a hydrogen.", "rates": {"about": "Rates are by transition-state theory, from each named method's energies on r²SCAN+rVV10's structures, with a value for each temperature. The spread is the range of the methods' logarithms. rev-vdW-DF2 and optB88-vdW are close kin, so their agreement shows little. Gases are ideal, with their translation, rigid rotation, symmetry number and spin. Calculated vibrations are r²SCAN+rVV10's harmonic ones, of the whole molecule and of the surface's light atoms that it engages. A small imaginary one counts as real, and any under 50 cm⁻¹ is raised to that. Estimated vibrations come from a rule of ours, which turns a gas's rigid motions into soft vibrations and is fitted to calculated ones, so their prefactors are only typical ones. On 919 calculated states, most of them outside that fit, it misses the free energy's thermal part by 12% on average (about 13-fold in a rate at 280 °C), and by far more with bulky ligands, so it's shifted to match a like calculated state where there is one. For a bulky precursor that is bonded or reacting on an insulator's layer, that shift instead comes from fits of ours to how tightly its structure is held, made on about 4,000 calculated states. With each face left out in turn, they miss those states' thermal part by 5% on average (about threefold in a rate at 250 °C). They're less sure in the most crowded states, and at a top that is no saddle. On a conductor's layer the same fits are used, and are less sure, since they were made on insulators. They're corrected there by half of their mean miss on the clean face, for that precursor or else for others. Every site is taken to cover 0.2 nm², to match the calculated one, to ignore its neighbours and to trap each molecule that strikes it while it's empty. Desorption follows from that by detailed balance. “At once” marks a constant over kT/h, about 10¹³ s⁻¹, where this theory fails and no spread is given. A reaction's rate is how fast an unreacted site is converted for good, if that were its only reaction. A product can fall back until its by-product leaves, or until a further step uses it up, which is assumed to take a second. Only the time that a site spends unreacted is counted, so a rate can exceed that step's. A reaction with no barrier, whose product lies below the bound molecule, is taken straight from the gas, with no wait as that molecule, so its rate is an upper limit. A layer's group that leaves as a molecule counts as lost only once it's in the gas. An H atom that splits off an arriving molecule on a metal is assumed not to return. The rate includes the wait for a molecule, so it can't exceed the collisions, and methods that all reach that limit may still differ on the barrier. Tunnelling, other conformers and a weakly bound molecule's free gliding are left out, so the spread isn't the whole error. These are single steps on an ideal face, and not rates of growth.", "celsius": [150, 250, 350], "pressures_Pa": {"precursor": 10, "inhibitor": 100, "co-reactant": 100}}, "surfaces": {"Mo(110)": {"is": "bare Mo(110)", "work_function_eV": {"r²SCAN+rVV10": 4.74}}, "SiO₂": {"is": "amorphous SiO₂ with 4.1 OH per nm²", "note": "This is one patch of 1.5 nm² of one glass, whose sites differ from each other and from other patches'. It has strained small rings, and hollows about 5 Å deep.", "slab's_band_edges_from_the_vacuum_eV": {"r²SCAN+rVV10": {"highest_filled": -8.15, "lowest_empty": -1.93}, "HSE06-D3(BJ)": {"highest_filled": -9.09, "lowest_empty": -1.75}}}}, "precursor_on_the_clean_surfaces": {"SiO₂": {"cell": "1.45 nm², 101 atoms before the gas, 1×1 k-points and 540 eV", "whole_molecule": {"held_by": "1 bond between its In and the face's O", "shortest_distances_Å": {"its In to the face's O": 2.47}, "bader_charge_of_the_bound_molecule_e": 0.03, "binding_energy_eV": {"r²SCAN+rVV10": -0.85, "rev-vdW-DF2": -0.62, "optB88-vdW": -0.82, "HSE06-D3(BJ)": -0.8, "ωB97M-V": -0.85, "spread": "0.23 eV (27%)"}, "vibrations": "calculated", "desorption": {"log10_prefactor_per_second_at_250_C": 17.9, "log10_rate_constant_per_second": {"r²SCAN+rVV10": [9.2, 10.9, 12.0], "rev-vdW-DF2": [11.9, "at once", "at once"], "optB88-vdW": [9.6, 11.2, 12.3], "HSE06-D3(BJ)": [9.8, 11.4, 12.4], "ωB97M-V": [9.2, 10.9, 12.0], "spread": [2.7, null, null]}}}, "fastest_reaction_by_r²SCAN+rVV10_at_250_C": {"equation": "O–H* + InMe₃ → O–InMe₂* + CH₄", "sort": "exchange of its Me with the face's O–H", "lengths_at_its_top_Å": {"O–H, parting": 1.18, "In–C, parting": 2.36, "H–C, forming": 1.48, "In–O, forming": 3.19}, "barrier_eV": {"r²SCAN+rVV10": 0.23, "rev-vdW-DF2": 0.13, "optB88-vdW": 0.14, "HSE06-D3(BJ)": 0.23, "ωB97M-V": 0.44, "spread": "0.31 eV (135%)"}, "top_eV": {"r²SCAN+rVV10": -0.62, "rev-vdW-DF2": -0.5, "optB88-vdW": -0.67, "HSE06-D3(BJ)": -0.57, "ωB97M-V": -0.41, "spread": "0.26 eV (42%)"}, "reaction_energy_with_the_by_product_in_the_gas_eV": {"r²SCAN+rVV10": -1.96, "rev-vdW-DF2": -1.82, "optB88-vdW": -2.0, "HSE06-D3(BJ)": -1.85, "ωB97M-V": -1.85, "spread": "0.18 eV (9%)"}, "desorption_barrier_of_the_by_product_eV": {"r²SCAN+rVV10": 0.15, "rev-vdW-DF2": 0.12, "optB88-vdW": 0.19, "HSE06-D3(BJ)": 0.16, "ωB97M-V": 0.16, "spread": "0.07 eV (47%)"}, "vibrations": "calculated", "log10_prefactor_per_second_at_250_C": 12.7}, "log10_rate_of_the_fastest_reaction_per_site_per_second": {"r²SCAN+rVV10": [4.3, 4.2, 3.8], "rev-vdW-DF2": [4.2, 3.7, 3.0], "optB88-vdW": [4.3, 4.2, 4.0], "HSE06-D3(BJ)": [4.3, 4.1, 3.5], "ωB97M-V": [3.8, 2.9, 2.3], "spread": [0.5, 1.3, 1.7]}}}, "inhibitor_on_the_clean_surfaces": {"Mo(110)": {"cell": "1.12 nm², 64 atoms before the gas, 3×3 k-points and 510 eV", "whole_molecule": {"held_by": "10 bonds between its C and the face's Mo and 1 bond between its N and the face's Mo", "shortest_distances_Å": {"its C to the face's Mo": 2.2, "its N to the face's Mo": 2.3}, "its_most_stretched_bond": "C–C, by 5%", "bader_charge_of_the_bound_molecule_e": -0.97, "binding_energy_eV": {"r²SCAN+rVV10": -3.47, "rev-vdW-DF2": -3.16, "optB88-vdW": -2.94, "spread": "0.53 eV (15%)"}, "vibrations": "calculated", "desorption": {"log10_prefactor_per_second_at_250_C": 19.2, "log10_rate_constant_per_second": {"r²SCAN+rVV10": [-22.3, -14.3, -9.0], "rev-vdW-DF2": [-18.6, -11.3, -6.4], "optB88-vdW": [-16.0, -9.2, -4.7], "spread": [6.3, 5.1, 4.3]}}}, "fastest_reaction_by_r²SCAN+rVV10_at_250_C": {"equation": "aniline → NHPh* + H*, by N–H scission", "doubts": ["Some of these results are doubtful; see the notes after them."], "sort": "scission of its N–H bond", "lengths_at_its_top_Å": {"N–H, parting": 1.4}, "bader_charge_of_the_gas's_atoms_at_its_end_e": -1.69, "barrier_eV": {"r²SCAN+rVV10": 0.92, "rev-vdW-DF2": 0.9, "optB88-vdW": 0.92, "spread": "0.02 eV (2%)"}, "reaction_energy_eV": {"r²SCAN+rVV10": -3.72, "rev-vdW-DF2": -3.34, "optB88-vdW": -3.16, "spread": "0.56 eV (15%)"}, "vibrations": "calculated", "log10_prefactor_per_second_at_250_C": 13.4, "notes_on_the_results": {"doubts": ["By r²SCAN+rVV10 at 250 °C its H could return within a second, so its rate holds only if that H is carried off.", "Its reaction energy is that of a lower form of the product, to which no way was calculated."]}}, "log10_rate_of_the_fastest_reaction_per_site_per_second": {"r²SCAN+rVV10": [4.4, 5.3, 5.3], "rev-vdW-DF2": [4.6, 5.3, 5.3], "optB88-vdW": [4.4, 5.3, 5.3], "spread": [0.2, 0.0, 0.0]}, "other_reactions": [{"equation": "aniline → C₆H₆N* + H*, by C–H scission", "r²SCAN+rVV10": {"reaction_energy_eV": -3.48}}]}, "SiO₂": {"cell": "1.45 nm², 101 atoms before the gas, 1×1 k-points and 540 eV", "whole_molecule": {"held_by": "1 hydrogen bond between its N and the face's H", "shortest_distances_Å": {"its N to the face's H": 1.73}, "bader_charge_of_the_bound_molecule_e": 0.11, "binding_energy_eV": {"r²SCAN+rVV10": -1.13, "rev-vdW-DF2": -1.03, "optB88-vdW": -1.3, "HSE06-D3(BJ)": -1.16, "ωB97M-V": -1.17, "spread": "0.27 eV (24%)"}, "vibrations": "calculated", "desorption": {"log10_prefactor_per_second_at_250_C": 17.4, "log10_rate_constant_per_second": {"r²SCAN+rVV10": [5.1, 7.5, 9.0], "rev-vdW-DF2": [6.3, 8.5, 9.9], "optB88-vdW": [3.1, 5.8, 7.7], "HSE06-D3(BJ)": [4.7, 7.2, 8.8], "ωB97M-V": [4.7, 7.1, 8.7], "spread": [3.2, 2.7, 2.2]}}}, "fastest_reaction_by_r²SCAN+rVV10_at_250_C": {"equation": "OH* + aniline → NHPh* + H₂O", "doubts": ["Some of these results are doubtful; see the notes after them."], "sort": "condensation of its N–H with the face's O–H group", "lengths_at_its_top_Å": {"N–H, parting": 1.34, "O–H, parting": 1.34, "Si–N, forming": 1.85, "H–O, forming": 1.18}, "barrier_eV": {"r²SCAN+rVV10": 1.66, "rev-vdW-DF2": 1.54, "optB88-vdW": 1.68, "HSE06-D3(BJ)": 1.67, "ωB97M-V": 1.8, "spread": "0.26 eV (16%)"}, "desorption_barrier_of_the_by_product_eV": {"r²SCAN+rVV10": 0.5, "rev-vdW-DF2": 0.38, "optB88-vdW": 0.46, "HSE06-D3(BJ)": 0.39, "ωB97M-V": 0.47, "spread": "0.12 eV (24%)"}, "vibrations": "calculated", "log10_prefactor_per_second_at_250_C": 11.8, "notes_on_the_results": {"doubts": ["An approximate top stands in for its transition state, so its rate is rough.", "Its top is a saddle that a separate search of ours found, and wasn't converged again here."]}}, "log10_rate_of_the_fastest_reaction_per_site_per_second": {"r²SCAN+rVV10": [-6.4, -4.9, -4.1], "rev-vdW-DF2": [-5.8, -4.7, -4.0], "optB88-vdW": [-6.5, -3.6, -3.0], "HSE06-D3(BJ)": [-6.5, -4.7, -4.0], "ωB97M-V": [-8.1, -5.9, -5.0], "spread": [2.3, 2.3, 2.0]}, "other_reactions": [{"equation": "aniline → NHPh* + H*, by N–H scission, opening one of the face's Si–O bonds", "r²SCAN+rVV10": {"reaction_energy_eV": -0.46}, "notes_on_the_results": {"doubts": ["At 250 °C its product mostly falls back."]}}]}}, "inhibitor_layers": {"Mo(110)": {"form": "a layer of C₆H₆N from aniline, held by N–Mo and C–Mo bonds (aniline → C₆H₆N* + ½ H₂)", "molecules_in_the_cell": 4, "molecules_per_nm2": 2.6, "height_Å": 2.8, "bonds_to_the_face": {"N–Mo": {"for_each_molecule": 2.2, "mean_Å": 2.29}, "C–Mo": {"for_each_molecule": 9.5, "mean_Å": 2.43}}, "share_of_the_face_hidden_from_above": 0.93, "widest_opening_from_above_Å": 1.1, "widest_opening_with_one_missing_Å": 4.7, "energy_of_adding_the_first_eV": {"r²SCAN+rVV10": -3.3, "rev-vdW-DF2": -3.06, "optB88-vdW": -2.84, "spread": "0.46 eV (14%)"}, "loss_by_H₂O": {"equation": "C₆H₆N* + H₂O → aniline + OH*", "doubts": ["Some of these results are doubtful; see the notes after them."], "top_eV": {"r²SCAN+rVV10": 0.91, "rev-vdW-DF2": 1.06, "optB88-vdW": 1.07, "spread": "0.16 eV (18%)"}, "note": "In r²SCAN+rVV10 its top is crossed far faster than this, and the rate is set by the escape of what leaves.", "reaction_energy_with_the_by_product_adsorbed_eV": {"r²SCAN+rVV10": 0.42, "rev-vdW-DF2": 0.57, "optB88-vdW": 0.59, "spread": "0.17 eV (40%)"}, "reaction_energy_with_the_by_product_in_the_gas_eV": {"r²SCAN+rVV10": 2.07, "rev-vdW-DF2": 1.86, "optB88-vdW": 1.59, "spread": "0.48 eV (23%)"}, "the_same_with_the_product_settled_to_a_lower_form_which_the_rates_do_not_use_eV": {"r²SCAN+rVV10": 1.45, "rev-vdW-DF2": 1.27, "optB88-vdW": 1.01, "spread": "0.44 eV (30%)"}, "vibrations": "calculated", "notes_on_the_results": {"doubts": ["The layer is crowded, in that its weakest molecule gains 0.5 eV less than a lone one in r²SCAN+rVV10. Any one molecule's loss can relieve that, so a fast loss may only thin the layer."]}}}, "SiO₂": {"form": "a layer of C₆H₆N from aniline, held by N–Si bonds, in place of some of the face's OH (aniline + OH* → C₆H₆N* + H₂O)", "molecules_in_the_cell": 5, "molecules_per_nm2": 3.4, "height_Å": 3.9, "bonds_to_the_face": {"N–Si": {"mean_Å": 1.7}}, "hydrogen_bonds": {"the face's O–H to its N": {"for_each_molecule": 0.2, "mean_Å": 1.78}, "its N–H to the face's O": {"for_each_molecule": 0.2, "mean_Å": 2.17}}, "share_of_the_face_hidden_from_above": 0.81, "widest_opening_from_above_Å": 3.2, "widest_opening_with_one_missing_Å": 4.3, "energy_of_adding_the_first_eV": {"r²SCAN+rVV10": 0.11, "rev-vdW-DF2": 0.12, "optB88-vdW": -0.07, "HSE06-D3(BJ)": -0.05, "ωB97M-V": 0.0, "spread": "0.19 eV (173%)"}, "notes_on_the_results": {"doubts": ["By r²SCAN+rVV10 this form wouldn't be taken up in 100 s at 100 Pa and then stay for a second, between 100 and 300 °C, so the layer may not form.", "At 200 °C, with the inhibitor at 100 Pa and what it gives off at 0.1 Pa, this layer's free energy is about 0.4 eV a cell above that of a layer of 1 molecule, by r²SCAN+rVV10 and a lone molecule's thermal terms. So it would fill only with more of the inhibitor, or less of that gas."]}}}, "precursor_on_a_full_layer": {"Mo(110)": {"cell": "1.54 nm², with 140 atoms in the slab and its layer, 2×2 k-points and a cutoff of 510 eV", "whole_molecule": {"held_by": "no bond or hydrogen bond, going by distances", "shortest_distances_Å": {"its In to an inhibitor's C": 2.78}, "height_of_its_In_above_the_undisturbed_layer's_highest_heavy_atom_Å": 2.6, "bader_charge_of_the_bound_molecule_e": -0.05, "binding_energy_eV": {"r²SCAN+rVV10": -0.81, "rev-vdW-DF2": -0.66, "optB88-vdW": -0.83, "spread": "0.17 eV (21%)"}, "vibrations": "estimated", "desorption": {"log10_prefactor_per_second_at_250_C": 16.3, "log10_rate_constant_per_second": {"r²SCAN+rVV10": [8.0, 9.6, 10.7], "rev-vdW-DF2": [9.7, 11.0, 11.9], "optB88-vdW": [7.7, 9.4, 10.5], "spread": [2.0, 1.6, 1.4]}}}, "fastest_reaction_by_r²SCAN+rVV10_at_250_C": {"equation": "[C₆H₅N]H* + InMe₃ → [C₆H₅N]InMe₂* + CH₄, where the inhibitor's group is in square brackets", "sort": "an attack at the inhibitor's own N–H", "lengths_at_its_top_Å": {"N–H, parting": 1.35, "In–C, parting": 2.45, "H–C, forming": 1.46, "In–N, forming": 2.33}, "barrier_eV": {"r²SCAN+rVV10": 1.42, "rev-vdW-DF2": 1.45, "optB88-vdW": 1.5, "spread": "0.08 eV (6%)"}, "top_eV": {"r²SCAN+rVV10": 0.61, "rev-vdW-DF2": 0.79, "optB88-vdW": 0.67, "spread": "0.18 eV (30%)"}, "reaction_energy_with_the_by_product_in_the_gas_eV": {"r²SCAN+rVV10": -0.81, "rev-vdW-DF2": -0.68, "optB88-vdW": -0.8, "spread": "0.13 eV (16%)"}, "desorption_barrier_of_the_by_product_eV": {"r²SCAN+rVV10": 0.19, "rev-vdW-DF2": 0.16, "optB88-vdW": 0.22, "spread": "0.06 eV (32%)"}, "vibrations": "estimated", "log10_prefactor_per_second_at_250_C": 10.6}, "log10_rate_of_the_fastest_reaction_per_site_per_second": {"r²SCAN+rVV10": [-7.6, -6.5, -5.7], "rev-vdW-DF2": [-9.7, -8.2, -7.1], "optB88-vdW": [-8.2, -7.0, -6.1], "spread": [2.1, 1.7, 1.4]}, "other_reactions": [{"equation": "InMe₃ → InMe₂* + Me*", "doubts": ["Some of these results are doubtful; see the notes after them."], "r²SCAN+rVV10": {"top_eV": 1.06, "reaction_energy_eV": 1.05}, "notes_on_the_results": {"doubts": ["At 250 °C its product mostly falls back.", "Its saddle wasn't followed down to the reactants and the products."]}}]}, "SiO₂": "It wasn't calculated, since this layer isn't shown to stay at any of these temperatures, by any of the methods."}, "precursor_on_a_layer_with_one_molecule_missing": {"Mo(110)": {"cell": "1.54 nm², with 127 atoms in the slab and its layer, 2×2 k-points and a cutoff of 510 eV", "not_searched": ["No further reaction was searched, since in the learned potential the precursor reacts freely with the face itself."], "whole_molecule": {"held_by": "bonding of its In to the face's Mo and bonding of its C to the face's Mo", "shortest_distances_Å": {"its C to the face's Mo": 2.3, "its In to the face's Mo": 2.93}, "height_of_its_In_above_the_undisturbed_layer's_highest_heavy_atom_Å": 0.1, "bader_charge_of_the_bound_molecule_e": -0.62, "binding_energy_eV": {"r²SCAN+rVV10": -2.16, "rev-vdW-DF2": -1.87, "optB88-vdW": -1.95, "spread": "0.29 eV (13%)"}, "vibrations": "estimated", "desorption": {"log10_prefactor_per_second_at_250_C": 19.0, "log10_rate_constant_per_second": {"r²SCAN+rVV10": [-6.3, -1.4, 1.8], "rev-vdW-DF2": [-2.8, 1.4, 4.2], "optB88-vdW": [-3.9, 0.5, 3.5], "spread": [3.5, 2.8, 2.4]}}}, "fastest_reaction_by_r²SCAN+rVV10_at_250_C": {"equation": "InMe₃ → InMe₂* + Me*, where the product has changes beyond this equation (1 more CH₃ parted from the In)", "doubts": ["Some of these results are doubtful; see the notes after them."], "sort": "scission of its In–Me bond", "reaction_energy_eV": {"r²SCAN+rVV10": -3.51, "rev-vdW-DF2": -3.17, "optB88-vdW": -3.11, "spread": "0.40 eV (11%)"}, "vibrations": "estimated", "notes_on_the_results": {"doubts": ["No barrier was found on the path to its product, so its rate is an upper limit.", "That nothing hinders its way from the gas is the learned potential's finding alone.", "Other bonds changed too, or an inhibitor was pushed up, and the energies include that."]}}, "log10_rate_of_the_fastest_reaction_per_site_per_second": {"r²SCAN+rVV10": [4.3, 4.3, 4.2], "rev-vdW-DF2": [4.3, 4.3, 4.2], "optB88-vdW": [4.3, 4.3, 4.2], "spread": [0.0, 0.0, 0.0]}, "other_reactions": [{"equation": "InMe₃ → its products* (In–C parted)", "doubts": ["Some of these results are doubtful; see the notes after them."], "r²SCAN+rVV10": {"reaction_energy_eV": -3.51}, "notes_on_the_results": {"doubts": ["No barrier was found.", "That nothing hinders its way from the gas is the learned potential's finding alone."]}}]}, "SiO₂": "It wasn't calculated, since this layer isn't shown to stay at any of these temperatures, by any of the methods."}, "comparison": {"about": "These are calculated steps on ideal slabs, and no forecast of whether or where a film grows, even where the methods agree. A rule that we built on such steps called 22 of 50 published cases of selective deposition rightly (44%), where always saying “no selectivity” gets 25. What follows comes from the same states as the rates above. The precursor's uptake is how often an empty site gains it for at least a second. Where the bound molecule stays that long, every collision is assumed to count, less any that a calculated saddle before that state turns back. Otherwise it's the collisions times the chance of its likeliest reaction that leaves its central atom there. It has a range where a product can fall back or carry that atom off, or where the whole molecule, if it ignored its neighbours, would fill most sites but leaves within a second, as the further step that uses that state up takes a second or no time. Where r²SCAN+rVV10 has a by-product leave within that second, its calculated exit is the further step, and gives no range. By our own criterion the inhibitor stays where a lone molecule takes the layer's form within 100 s at 100 Pa, and then can't return to the gas within a second. A form that loses an H to a metal, or an acidic one to a bare metallic nitride's N or a metal's adsorbed O (whose hop to the metal is assumed), stays instead unless it's over 0.2 eV uphill in free energy, with that H adsorbed or gone as H₂ at 0.1 Pa, and always where we lack the H's energy. The layer is then taken to be complete, unless heat removes one of its molecules, or takes one over the top of a scission on a metal (other than a β hydrogen's), within a second, which may only thin it, and the precursor then has no rate. Nor has it where a form that wouldn't last crosses such a top, or loses one of two fragments other than H, sooner than it returns to the gas. Otherwise, where no form stays the surface is taken to be clean, though a few molecules may still break there, and where only another form does, whose layer wasn't calculated, the precursor has no rate. A layer is full by our own cut-off on what a further molecule gains, and a missing molecule's site is as it was before the inhibitor came. Further bonds, cross-links and reactions of a molecule's leftover ligands are left out, and only a few sorts of loss were searched. A form that has given off a by-product is assumed not to return, though on a hydroxylated oxide it might, by taking a neighbouring OH's proton.", "the_inhibitor's_fate": {"Mo(110)": {"note": "These leave out its decomposition, which has no calculated rate.", "r²SCAN+rVV10": ["stays unless it decomposes", "stays unless it decomposes", "stays unless it decomposes"], "rev-vdW-DF2": ["stays unless it decomposes", "stays unless it decomposes", "stays unless it decomposes"], "optB88-vdW": ["stays unless it decomposes", "stays unless it decomposes", "stays unless it decomposes"]}, "SiO₂": {"r²SCAN+rVV10": ["reacts too slowly to stay", "reacts too slowly to stay", "reacts too slowly to stay"], "rev-vdW-DF2": ["reacts too slowly to stay", "reacts too slowly to stay", "reacts too slowly to stay"], "optB88-vdW": ["reacts too slowly to stay", "reacts too slowly to stay", "reacts too slowly to stay"], "HSE06-D3(BJ)": ["reacts too slowly to stay", "reacts too slowly to stay", "reacts too slowly to stay"], "ωB97M-V": ["reacts too slowly to stay", "reacts too slowly to stay", "reacts too slowly to stay"]}}, "log10_of_the_precursor's_uptake_on_Mo(110)_over_that_on_SiO₂": {"without the inhibitor": {"r²SCAN+rVV10": [0.0, 0.1, 0.4], "rev-vdW-DF2": [0.1, 0.6, 1.2], "optB88-vdW": [0.0, 0.0, 0.2], "spread": [0.1, 0.6, 1.0]}}, "at_250_C": {"the inhibitor": "By r²SCAN+rVV10, on Mo(110) the inhibitor stays unless it decomposes, and on SiO₂ it reacts too slowly to stay. On Mo(110) no rate is given for the layer's loss by heat. On SiO₂ the inhibitor would react in about 10^4.9 s, so a longer dose or a slightly lower barrier would leave some of it. On SiO₂ the inhibitor's own barrier is rough, as its top is no saddle.", "without the inhibitor": "By r²SCAN+rVV10, on Mo(110) the precursor is taken up by reacting (InMe₃ → InCH₃* + CH₃* + CH₃*, in which further bonds part too), at about 10^4 s⁻¹. On Mo(110) DFT didn't search for a barrier on the way to that path's start, so the rate may be too high. On SiO₂ the precursor is taken up by reacting (O–H* + InMe₃ → O–InMe₂* + CH₄), at about 10^4 s⁻¹. Its calculated uptake is within tenfold on the two by all 3 methods. It's over 1 s⁻¹ on both by all 3 methods."}}, "run_times": {"about": "Measured hours of all the calculations that this pair draws on, most of which other records share. A card is a GPU.", "programs": ["dft", "dft", "PET-MAD-S 1.6.0", "simple-dftd3 1.7"], "r²SCAN+rVV10": {"core_hours": 964.28}, "rev-vdW-DF2": {"core_hours": 89.35}, "optB88-vdW": {"core_hours": 101.06}, "HSE06-D3(BJ)": {"core_hours": 9.75, "card_hours": 0.09}, "ωB97M-V": {"core_hours": 24.81, "card_hours": 0.16}, "searches, and other runs": {"core_hours": 342.33, "card_hours": 0.2}}}